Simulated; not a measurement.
{"film": "amorphous CaMgSi₂O₆", "guest": "Ni", "charge": "0", "method": "Plane-wave PAW DFT in our DFT code, at Γ, in fixed periodic cells with one added atom of the guest. Many starts were proposed by a learned potential, and r²SCAN found every structure here, with a cutoff of 330 eV, coarse grids and a held total spin. Energies are single points at those structures, with a free spin and the program's search for lower electronic states, in r²SCAN, r²SCAN+rVV10 and PBEsol at 570 eV, and in HSE06 and DD-PBE0 at 510 eV. (The cutoffs are smooth, and the program's warnings quote their upper ends, 10% higher.) Another method may prefer another site, spin or path than r²SCAN's. DD-PBE0 is PBE0 with 1/ε∞ of exact exchange, here 0.38. A full shell with a wide gap was tested for a magnetic state only in r²SCAN. There is no spin–orbit coupling, and no thermal or zero-point term. A cell's highest filled and lowest empty Kohn–Sham levels are given where they lie at the guest, shifted for its images, which can put them outside the gap.", "cells": "The film is modelled by 6 periodic cells, with no surface, which were chosen from 8 for a low energy, a wide gap and few dangling bonds. First the learned potential PET-MAD-S 1.6 quenched them from the melt at a median rate of about 70 K/ps, with springs to keep hot anions from pairing. r²SCAN, in an earlier build of our DFT code, then aged each by keeping whichever of over 100 local disturbances lowered it, and r²SCAN+rVV10 relaxed it to zero stress. This record uses 2 of them.", "check_against_measurements": "This film and charge haven't been checked. In the method's main check, which it missed, singly charged ions' barriers in SiO₂ and As₂Se₃ were about a quarter too low. Six looser comparisons were from 56% too low to 31% too high, and four disputed or doubtful measurements were missed by factors of 2 to 9.", "known_errors": "Cells' barriers scatter by a median 21% of their mean. A missed chain leaves a barrier too high, and a missed site too low. Searched twice as hard from another seed, 11 barriers under 2.8 eV moved by a mean of 7% (37% at worst). Higher ones are usually too high: 11 moved by a mean of 12% (39% at worst), mostly downwards. The RPA, at r²SCAN's structures, differed from 113 full shells' barriers by a mean of 4%, and VASP's r²SCAN from 14 barriers by 1%. In cells four times as large, 9 barriers at charge +1 moved by a mean of 1.4%, and 3 other saddles weren't found again. Real films have rarer and deeper traps, and other defects, than a few small cells do.", "film_alone": {"atoms_in_a_cell": {"Ca": 11, "Mg": 11, "O": 66, "Si": 22}, "density_g_per_cm3": 2.88, "r²SCAN_permittivity_at_Γ_as_a_median_of_three_cells": {"static": 7.91, "optical": 2.63}, "gap_at_Γ_eV": {"r²SCAN": 4.8, "r²SCAN+rVV10": 4.7, "PBEsol": 4.13, "HSE06": 5.9, "DD-PBE0": 7.95}}, "definitions": "A cell's barrier is the highest top on the lowest chain of hops found that takes the guest from its lowest site to a site at least 10 Å away, and counts from the lowest site. The search, in r²SCAN, pulled the guest from the low sites in many directions, ran elastic bands between some of them, converged the saddles that mattered, and relaxed to both sides of each. The other methods were run only at the first site and r²SCAN's one or two highest tops, so they can miss their own highest. It's that atom's own barrier, with no field and no other defect. The charge is the whole cell's, and the barrier has no correction for its images. The film's strain energy is that of its atoms as they stand, with the guest taken away, over the untouched film. Its lasting change compares the last site with the first, each emptied and relaxed. Two of the film's atoms count as bonded up to 0.33 Å over their covalent radii's sum, unless both are Si, Ge, B or P and they share two or more N, O or C neighbours. A bond is listed as broken or made only if their distance also changes by over 0.5 Å, and a metal's contacts with metals, Si or Ge aren't listed.", "this_charge's_mean_energy_over_the_stablest_at_mid-gap_eV": {"HSE06": 2.03}, "mean_barrier_eV": {"r²SCAN": 2.04, "r²SCAN+rVV10": 2.04, "PBEsol": 1.9, "HSE06": 2.04, "DD-PBE0": 2.05}, "methods_spread_percent_of_r²SCAN's": 7, "methods_agree_on_the_cells'_order": true, "rates": {"about": "log₁₀ of the rate a second of such a move, from each method's mean barrier, with an assumed prefactor of 10¹³ a second, no field, and the film and the charge unchanged. An error of 0.2 eV is 1.5 powers of ten at 400 °C.", "100 °C": {"r²SCAN": -14.6, "r²SCAN+rVV10": -14.6, "PBEsol": -12.7, "HSE06": -14.6, "DD-PBE0": -14.7, "r²SCAN's_slowest_and_fastest_cells": [-19.0, -10.2]}, "400 °C": {"r²SCAN": -2.3, "r²SCAN+rVV10": -2.3, "PBEsol": -1.2, "HSE06": -2.3, "DD-PBE0": -2.3, "r²SCAN's_slowest_and_fastest_cells": [-4.7, 0.1]}}, "by_cell": {"cell 1": {"search": "374 pulls and 10 bands met 154 sites and 47 converged saddles, in 10,700 force calls, of which the last 4,171 gained little or nothing.", "barrier_eV": {"r²SCAN": 1.72, "r²SCAN+rVV10": 1.72, "PBEsol": 1.68, "HSE06": 1.75, "DD-PBE0": 1.75}, "r²SCAN": {"lowest_site": {"film's_bonds_changed": {"broken": {"Ca–O": 2, "Mg–O": 1}, "made": {"Ca–O": 1}}, "neighbours_Å": "O 1.84, O 1.88", "guest's_Bader_charge_e": 0.02, "cell's_moment_μB": 0, "highest_filled_level": {"over_the_film's_valence_edge_eV": 3.16, "share_on_the_guest": 0.9}, "film's_strain_energy_eV": 0.55, "atoms_within_3.6_Å_of_the_guest_xyz": "O -0.44 1.77 -0.27; O 0.24 -1.85 0.24; Mg -0.01 2.00 1.69; Si -1.39 -2.27 0.13; Si -1.67 1.93 -1.30; Ca 0.44 -1.19 2.57; O -2.24 -1.57 1.33; O 1.70 0.10 -2.59; O -1.95 0.70 -2.32; Ca 0.18 -1.96 -2.48; O -1.87 -2.15 -1.40; O 1.22 0.95 3.11; O 3.49 -0.10 -0.46; Si 3.00 -0.67 -1.86"}, "highest_top": {"distance_from_the_lowest_site_Å": 10.0, "film's_bonds_changed_since_then": {"broken": {"Ca–O": 1, "Mg–O": 2}, "made": {"Mg–O": 1}}, "neighbours_Å": "O 1.84, O 2.22, O 2.41, Mg 2.41, Ca 2.53", "guest's_Bader_charge_e": 0.03, "cell's_moment_μB": 0, "highest_filled_level": {"over_the_film's_valence_edge_eV": 3.5, "share_on_the_guest": 0.88}, "film's_strain_energy_eV": 1.2, "atoms_within_3.6_Å_of_the_guest_xyz": "O -0.46 0.96 1.50; O 1.35 -0.22 -1.75; O -0.41 -2.11 -1.08; Mg 0.94 -2.18 0.43; Ca 0.40 1.95 -1.56; Si -1.90 1.62 1.21; Ca 0.65 -0.47 2.89; O -1.85 2.40 -0.19; O 2.39 -1.42 1.47; O 2.29 1.09 2.07; Mg 0.42 -1.60 -2.85; O -3.12 0.46 1.22; O 1.81 2.87 0.14; Si 2.95 0.01 -1.72; O 3.38 0.49 -0.25; Si 3.22 -0.04 1.31"}, "hops": [{"top_eV": 1.2, "neighbours_at_the_top_Å": "O 1.82, O 2.25, O 2.34, Si 2.44", "next_site_eV": 0.41, "neighbours_there_Å": "O 1.83, O 1.87", "guest_moves_Å": 2.5, "film's_largest_move_Å": 0.9, "lesser_sites_passed": 3}, {"top_eV": 1.52, "neighbours_at_the_top_Å": "O 1.90, O 2.43, O 2.48, Mg 3.05", "next_site_eV": 0.86, "neighbours_there_Å": "O 1.92, O 1.93, Ca 2.61", "guest_moves_Å": 2.5, "film's_largest_move_Å": 0.5, "lesser_sites_passed": 1}, {"top_eV": 1.34, "neighbours_at_the_top_Å": "O 1.91, O 2.40, O 2.46, Ca 2.77", "next_site_eV": 0.79, "neighbours_there_Å": "O 1.93, O 1.94, Ca 3.18", "guest_moves_Å": 1.5, "film's_largest_move_Å": 0.4}, {"top_eV": 1.52, "neighbours_at_the_top_Å": "O 1.89, O 2.25, O 2.44, Ca 2.85, Ca 3.10", "next_site_eV": 0.49, "neighbours_there_Å": "O 1.85, O 1.85, Ca 2.73, Ca 3.03, Ca 3.34", "guest_moves_Å": 1.7, "film's_largest_move_Å": 0.5}, {"top_eV": 1.24, "neighbours_at_the_top_Å": "O 1.85, O 2.10, Si 2.15", "next_site_eV": 0.56, "neighbours_there_Å": "O 1.86, O 1.88, Mg 2.35, Ca 2.82", "guest_moves_Å": 2.9, "film's_largest_move_Å": 1.1, "lesser_sites_passed": 5}, {"top_eV": 1.72, "neighbours_at_the_top_Å": "O 1.84, O 2.22, O 2.41, Mg 2.41, Ca 2.53", "next_site_eV": 1.53, "neighbours_there_Å": "O 1.85, O 2.02, Mg 2.46, Ca 2.48", "guest_moves_Å": 1.7, "film's_largest_move_Å": 0.7}], "film's_bonds_changed_at_the_end": {"broken": {"Ca–O": 1, "Mg–O": 2}, "made": {"Mg–O": 1}}, "lasting_change_in_the_film_eV": 0.0}}, "cell 2": {"search": "219 pulls and 9 bands met 112 sites and 24 converged saddles, in 5,838 force calls, of which the last 3,802 gained little or nothing.", "barrier_eV": {"r²SCAN": 2.37, "r²SCAN+rVV10": 2.36, "PBEsol": 2.12, "HSE06": 2.33, "DD-PBE0": 2.36}, "r²SCAN": {"lowest_site": {"film's_bonds_changed": {"broken": {"Si–O": 1}, "made": {"Mg–O": 1}}, "neighbours_Å": "O 1.81, O 1.89, Si 2.10", "guest's_Bader_charge_e": 0.02, "cell's_moment_μB": 0, "highest_filled_level": {"over_the_film's_valence_edge_eV": 1.85, "share_on_the_guest": 0.88}, "lowest_empty_level": {"over_the_film's_valence_edge_eV": 4.57, "share_on_the_guest": 0.38}, "film's_strain_energy_eV": 3.05}, "highest_top": {"distance_from_the_lowest_site_Å": 3.2, "film's_bonds_changed_since_then": {"broken": {"Mg–O": 1}, "made": {"Si–O": 1}}, "neighbours_Å": "O 1.91, O 2.15, Si 2.26, Mg 2.64, Ca 2.76, Si 2.93", "guest's_Bader_charge_e": 0.08, "cell's_moment_μB": 0, "highest_filled_level": {"over_the_film's_valence_edge_eV": 2.85, "share_on_the_guest": 0.9}, "film's_strain_energy_eV": 0.83, "atoms_within_3.6_Å_of_the_guest_xyz": "O -0.93 -0.15 1.66; O 0.69 1.79 -0.97; Si -1.44 -1.52 0.84; O -0.02 0.11 -2.57; Si -0.61 1.49 -2.02; Mg -2.06 1.48 0.73; O -1.97 1.35 -1.18; Ca 2.23 0.00 -1.62; O -0.43 -2.79 0.40; O -2.63 -1.12 -0.24; O -0.45 2.63 1.21; Si 1.20 -2.67 0.14; Si 0.87 2.90 0.23; O 1.94 -1.92 1.37; O 1.75 -2.26 -1.33; O 2.16 2.55 1.13"}, "hops": [{"top_eV": 1.42, "neighbours_at_the_top_Å": "O 1.77, Si 2.30, O 2.42, O 2.48, Mg 2.61", "next_site_eV": 0.61, "neighbours_there_Å": "O 1.89, O 2.00, O 2.33, Mg 2.45, Mg 2.75", "guest_moves_Å": 1.3, "film's_largest_move_Å": 1.2}, {"top_eV": 2.1, "neighbours_at_the_top_Å": "O 1.88, O 2.21", "next_site_eV": 1.76, "neighbours_there_Å": "O 1.81, O 1.94, Mg 2.55", "guest_moves_Å": 1.9, "film's_largest_move_Å": 0.5}, {"top_eV": 2.37, "neighbours_at_the_top_Å": "O 1.91, O 2.15, Si 2.26, Mg 2.64, Ca 2.76, Si 2.93", "next_site_eV": 1.19, "neighbours_there_Å": "O 1.90, O 1.91, Si 2.30, Ca 2.87", "guest_moves_Å": 2.5, "film's_largest_move_Å": 0.7, "lesser_sites_passed": 1}, {"top_eV": 1.41, "neighbours_at_the_top_Å": "O 1.87, O 2.20, O 2.38, Mg 2.87", "next_site_eV": 0.71, "neighbours_there_Å": "O 1.87, O 1.92, Mg 2.85", "guest_moves_Å": 1.4, "film's_largest_move_Å": 0.4}, {"top_eV": 1.36, "neighbours_at_the_top_Å": "O 1.95, O 2.18, O 2.19, Mg 2.57, Mg 3.20", "next_site_eV": 0.76, "neighbours_there_Å": "O 1.86, O 1.92, Ca 3.01", "guest_moves_Å": 1.5, "film's_largest_move_Å": 0.4}, {"top_eV": 2.32, "neighbours_at_the_top_Å": "O 1.94, O 2.40, O 2.43, Si 2.56, Ca 2.75", "next_site_eV": 1.57, "neighbours_there_Å": "O 1.97, O 1.98, O 2.29, Ca 2.59, Ca 2.59", "guest_moves_Å": 3.1, "film's_largest_move_Å": 0.5, "lesser_sites_passed": 2}], "film's_bonds_changed_at_the_end": {"broken": {"Ca–O": 2, "Mg–O": 1}, "made": {"Ca–O": 1, "Si–O": 1}}, "lasting_change_in_the_film_eV": 0.0}}}, "doubts": ["Some of these results are doubtful; see the notes after them."], "notes_on_the_results": {"doubts": ["At the highest top in cell 2, the state in DD-PBE0 has opposite spins on different atoms, but the structure was found without spin."]}, "run_times": ["further relaxations at one charge, in r²SCAN at the searches' cutoff, in our DFT code, 2 runs (111 atoms): 92 to 99 s each on one H200.", "a stretch of the search for hops, in r²SCAN at the searches' cutoff, in our DFT code, 2 runs (111 atoms): 786 to 1,356 s each on one H200.", "bands that could complete a lower chain, in r²SCAN at the searches' cutoff, in our DFT code (111 atoms): 47 s on one H100.", "single points in r²SCAN, with the search for lower states, in our DFT code, 7 runs (110 to 111 atoms): 92 to 737 s each on 8 vCPUs (AMD EPYC).", "single points in r²SCAN, then r²SCAN+rVV10, then PBEsol, with the search for lower states, in our DFT code, 6 runs (111 atoms): 169 to 360 s each on 8 vCPUs (AMD EPYC).", "single points in HSE06, then DD-PBE0, with the search for lower states, in our DFT code, 6 runs (111 atoms): 39 to 60 s each on one H200.", "relaxations of the film with the guest taken out, in r²SCAN at the searches' cutoff, in our DFT code, 2 runs (110 atoms): 154 to 156 s each on 4 vCPUs (AMD EPYC)."]}